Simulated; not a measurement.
{"subject": "Segregation of S in place of Al to the (112)[1-10] symmetric tilt boundary of CuAl2 (θ phase)", "series": ["Guests in place of Al at the (112)[1-10] symmetric tilt boundary of CuAl2 (θ phase), in which the guest changes", "S in place of Al at the grain boundaries of CuAl2 (θ phase), in which the boundary changes"], "method": "Plane-wave PAW r²SCAN, at a cutoff of 450 eV, with no spin–orbit coupling, zero-point energy or entropy. The periodic cell has 138 sites and one guest for every 0.83 nm² of the boundary, 9.8 Å from its images. Its size is fixed, and its second boundary, whose atoms are held, is 12.1 Å away. The learned potential PET-MAD proposed forms at the boundary from 124 starts. r²SCAN relaxed 9 of those forms, mostly the likeliest to be lowest. The perfect crystal, in a cell of 96 sites, was searched likewise. Throughout, the perfect crystal included, the guest replaces one Al atom. It may prefer another sort of site, which isn't compared here. A guest beside a vacancy wasn't tried, and a large one may lie lower there. Relaxations ran to 0.015 eV/Å, looser than the program's default, on 6 k-points with a Gaussian smearing of 0.25 eV. Each energy is a single point on 31 k-points, at a smearing of 0.15 eV, with a search for lower electronic states, extrapolated to no smearing. In those the program solves a few k-points and interpolates to the rest, which isn't its default, and the search's trials take a coarser mesh. The other cells' meshes are about as dense. The other methods are such single points on r²SCAN's lowest structures, scaled to their own volume of CuAl2: PBEsol (360 eV, lengths × 1.0011) and RPBE (360 eV, lengths × 1.0199). Neighbours are an element's atoms up to 1.25 times as far as its nearest. A Bader charge is left out where the program warned that the basins are ill-defined. A segregation energy is a form's energy less that of the guest's lowest form in the perfect crystal, so a negative one means that the boundary binds it. Whether the guest would dissolve or precipitate isn't tested.", "known_errors": "In our tests on 6 cases in conducting compounds, twice the area moved the lowest segregation energy by 0.03 eV on average (3% of the mean size, and at most 0.05 eV), and the change in the work of separation by 0.02 eV on average (2% of the mean size, and at most 0.03 eV). Harder searches on other potentials found a form over 0.05 eV lower, in the bulk or at the boundary, in 1 of 20 random cases, and on the faces in 1 of 20. The wider cells were of NiAl, RuAl and TiN, the searches were in those, ZrN and TaN, and neither had a silicide or an antisite.", "lab_check": "Too few measurements could be compared to pass or fail our segregation energies in conducting compounds. Against the only one, a loosely measured free energy in NiAl, r²SCAN bound the guest too strongly, by 438% of the measured size.", "clean_boundary": {"method": "r²SCAN", "crystal": "θ phase", "disorientation_deg": 59.03, "energy_J_m2": 0.232, "excess_volume_A": 0.06, "work_of_separation_J_m2": 2.27, "roomiest_hole_radius_A": 2.33, "roomiest_hole_radius_in_the_bulk_A": 1.85, "repeat_in_coincidence_cells": 2, "found_by": "A search of 14,672 trials on interatomic potentials, ranked by the learned PET-MAD, varied the grains' slide, the boundary's number of atoms and its repeat, at the crystal's composition. r²SCAN relaxed the lowest candidates, and this is the lowest of those that ended soundly, or the simplest that ties with it."}, "in_the_perfect_crystal": [{"form": "in place of Al", "r²SCAN": {"site_without_the_guest": {"neighbours": "4 Cu at a mean 2.56 Å and 11 Al at a mean 3.04 Å", "Voronoi_volume_A3": 15.6}, "guest_off_that_site_A": 1.13, "guest_to_neighbours_A": {"Al": [2.36, 2.37, 2.41, 2.77], "Cu": [2.52, 2.52]}, "guest_Voronoi_volume_A3": 16.2, "largest_move_of_the_host_A": 0.28, "guest_Bader_charge_e": -1.6}}], "at_the_boundary": [{"form": "in place of Al, 0.6 Å from the plane", "such_places_per_nm2": 1.21, "r²SCAN": {"site_without_the_guest": {"neighbours": "3 Cu at a mean 2.46 Å and 9 Al at a mean 2.89 Å", "Voronoi_volume_A3": 14.9}, "guest_off_that_site_A": 0.79, "guest_to_neighbours_A": {"Al": [2.24, 2.4, 2.79], "Cu": [2.46, 2.79, 3.03]}, "guest_Voronoi_volume_A3": 16.0, "largest_move_of_the_host_A": 0.63, "segregation_energy_eV": -0.43}}, {"form": "in place of Al, 1.2 Å from the plane", "such_places_per_nm2": 1.21, "r²SCAN": {"site_without_the_guest": {"neighbours": "4 Cu at a mean 2.68 Å and 9 Al at a mean 2.99 Å", "Voronoi_volume_A3": 16.2}, "guest_off_that_site_A": 0.75, "guest_to_neighbours_A": {"Al": [2.32, 2.35], "Cu": [2.36, 2.73]}, "guest_Voronoi_volume_A3": 16.8, "largest_move_of_the_host_A": 0.5, "guest_Bader_charge_e": -1.44, "segregation_energy_eV": -0.25}}, {"form": "in place of Al, 0.9 Å from the plane", "such_places_per_nm2": 1.21, "r²SCAN": {"site_without_the_guest": {"neighbours": "5 Cu at a mean 2.78 Å and 11 Al at a mean 3.05 Å", "Voronoi_volume_A3": 16.0}, "guest_off_that_site_A": 0.94, "guest_to_neighbours_A": {"Al": [2.27, 2.3], "Cu": [2.42]}, "guest_Voronoi_volume_A3": 17.1, "largest_move_of_the_host_A": 0.34, "segregation_energy_eV": -0.18}}, {"form": "in place of Al, 1.1 Å from the plane (the roomiest site)", "such_places_per_nm2": 1.21, "r²SCAN": {"site_without_the_guest": {"neighbours": "3 Cu at a mean 2.65 Å and 9 Al at a mean 3.03 Å", "Voronoi_volume_A3": 17.6}, "guest_off_that_site_A": 1.08, "guest_to_neighbours_A": {"Al": [2.32, 2.37, 2.54, 2.82], "Cu": [2.63]}, "guest_Voronoi_volume_A3": 18.3, "largest_move_of_the_host_A": 0.25, "segregation_energy_eV": -0.17}}, {"form": "in place of Al, 0.5 Å from the plane", "such_places_per_nm2": 1.21, "r²SCAN": {"site_without_the_guest": {"neighbours": "3 Cu at a mean 2.48 Å and 9 Al at a mean 2.89 Å", "Voronoi_volume_A3": 14.9}, "guest_off_that_site_A": 1.21, "guest_to_neighbours_A": {"Al": [2.21, 2.32, 2.51], "Cu": [2.46, 3.06]}, "guest_Voronoi_volume_A3": 16.4, "largest_move_of_the_host_A": 0.57, "guest_Bader_charge_e": -1.64, "segregation_energy_eV": -0.07}}, {"form": "in place of Al, 0.3 Å from the plane", "such_places_per_nm2": 1.21, "r²SCAN": {"site_without_the_guest": {"neighbours": "5 Cu at a mean 2.62 Å and 6 Al at a mean 2.83 Å", "Voronoi_volume_A3": 15.3}, "guest_off_that_site_A": 0.93, "guest_to_neighbours_A": {"Al": [2.27, 2.28, 2.43], "Cu": [2.46]}, "guest_Voronoi_volume_A3": 16.6, "largest_move_of_the_host_A": 0.98, "guest_Bader_charge_e": -1.62, "segregation_energy_eV": -0.06}}, {"form": "in place of Al, 1.7 Å from the plane (the tightest site)", "such_places_per_nm2": 1.21, "r²SCAN": {"site_without_the_guest": {"neighbours": "6 Cu at a mean 2.57 Å and 6 Al at a mean 2.82 Å", "Voronoi_volume_A3": 13.7}, "guest_off_that_site_A": 1.14, "guest_to_neighbours_A": {"Al": [2.3, 2.31, 2.35], "Cu": [2.46, 2.84]}, "guest_Voronoi_volume_A3": 17.2, "largest_move_of_the_host_A": 0.87, "guest_Bader_charge_e": -1.6, "segregation_energy_eV": 0.15}}], "lowest_form": {"segregation_energy_eV": {"r²SCAN": -0.43, "PBEsol": -0.42, "RPBE": -0.42}, "agreement": "The methods agree on the sign. In r²SCAN, PBEsol and RPBE the boundary binds the guest. They span 0.01 eV, or 2% of the largest."}, "cohesion": {"method": "The cell is parted at the weakest cut that was found for the clean boundary (others may be as weak) by 13 Å of vacuum, with a dipole correction, and relaxed. The change in the work of separation is the guest's energy on the faces less that in its lowest form at the boundary (Rice and Wang's measure), so a positive one strengthens it and a negative one embrittles it. This is ideal brittle parting, with no plasticity, and it matters only as far as the guest gathers there. r²SCAN relaxed 6 of the potential's forms on the faces.", "lab_check": "Too few measurements could be compared to pass or fail our changes to cohesion in conducting compounds. r²SCAN had the right sign for 0 of 2 guests that mechanical tests find to strengthen NiAl's boundaries, or for 2 of 2 with the guest left where the cut finds it. No other compound was checked.", "doubts": ["Some of these results are doubtful; see the notes after them."], "with_the_guest_in_its_lowest_form_on_or_just_under_either_face": {"form": "1.2 Å beyond the outermost plane of a face, with one Al site left empty 2.4 Å away", "r²SCAN": {"site_without_the_guest": {"neighbours": "5 Al at a mean 2.70 Å and 2 Cu at a mean 2.82 Å"}, "guest_off_that_site_A": 2.36, "guest_to_neighbours_A": {"Al": [2.17, 2.28]}, "largest_move_of_the_host_A": 2.05, "guest_Bader_charge_e": -1.52, "change_in_work_function_eV": 0.49, "segregation_energy_eV": -2.29}, "change_in_work_of_separation_eV_per_guest": {"r²SCAN": -1.86, "PBEsol": -1.67, "RPBE": -1.76}, "at_this_coverage": {"r²SCAN": {"J_m2": -0.36, "percent_of_the_clean_work": -15.9}}, "agreement": "The methods agree on the sign. In r²SCAN, PBEsol and RPBE it lowers the work of separation of the boundary. They span 0.19 eV, or 10% of the largest."}, "with_the_guest_left_where_that_cut_finds_it": {"form": "0.2 Å beyond the outermost plane of a face, with one Al site left empty 2.2 Å away", "r²SCAN": {"site_without_the_guest": {"neighbours": "2 Cu at a mean 2.69 Å and 4 Al at a mean 2.79 Å"}, "guest_off_that_site_A": 2.19, "guest_to_neighbours_A": {"Al": [2.21, 2.23]}, "largest_move_of_the_host_A": 0.84, "guest_Bader_charge_e": -1.57, "change_in_work_function_eV": 0.31, "segregation_energy_eV": -1.9}, "change_in_work_of_separation_eV_per_guest": {"r²SCAN": -1.47, "PBEsol": -1.31, "RPBE": -1.47}, "at_this_coverage": {"r²SCAN": {"J_m2": -0.28, "percent_of_the_clean_work": -12.5}}, "agreement": "The methods agree on the sign. In r²SCAN, PBEsol and RPBE it lowers the work of this parting, which isn't the easiest. They span 0.16 eV, or 11% of the largest."}, "notes_on_the_results": {"doubts": ["Relaxed again without the guest, the host of the lowest form on the faces ends in another form, 0.67 eV below the clean parted cell in r²SCAN. The guest's energies there count from that host. If it takes that form only once the guest has gone, they're too high by as much.", "A form that counts on the faces moves three or more of the host's atoms by over 0.6 Å in this narrow cell, so its energy may depend on the coverage. ", "Relaxed again without the guest, the host of the form that the cut leaves ends in another form, 0.23 eV below the clean parted cell in r²SCAN. The guest's energies there count from that host. If it takes that form only once the guest has gone, they're too high by as much.", "So its faces are metastable, and the value of a guest that disturbs them is unsure by up to about 0.7 eV."]}}, "structure": {"about": "The lowest form at the boundary, relaxed in r²SCAN, in Å, from the guest outwards. The boundary is normal to z.", "cell": [[8.487, 4.875, 0.0], [0.0, 9.75, 0.0], [0.0, 0.0, 24.134]], "atoms": "S 0.00 0.00 0.00; Al 0.45 2.18 -0.28; Al 0.37 -0.92 -2.18; Cu -2.32 -0.42 0.68; Cu 0.41 -1.82 2.07; Al 2.55 -0.83 0.77; Al 1.18 0.75 2.44; Cu -1.79 -2.03 -1.37; Al -2.60 0.45 -1.68; Al -1.79 1.82 1.90; Al 0.36 -3.28 -0.70; Cu 2.52 -2.06 -1.39; Al 3.26 0.43 -1.53; Al -1.80 -0.68 3.08; Cu -1.78 2.88 -1.43; Al -1.76 -2.98 1.35; Cu 0.33 3.05 2.12; Cu 2.49 2.84 -1.40; Cu -1.72 -0.82 -3.56; Al -0.96 1.64 -3.58; Cu 2.44 -3.27 0.82; Al 1.71 1.63 -3.53; Cu 0.33 -0.67 4.29; Cu 2.47 -0.84 -3.52; Al -3.77 2.22 -0.11; Al 3.86 0.75 2.40; Al 2.42 3.82 0.88; Al -3.93 -2.44 -0.17; Al 0.35 4.16 -2.19; Al 2.44 -1.92 3.58; Al -0.48 1.82 4.37; Al 0.75 -4.24 2.23; Cu -3.95 -1.80 2.18; Al -0.93 -3.22 -3.60; Al 0.38 -0.88 -5.00; Al 1.73 -3.26 -3.53; Al -3.87 -2.08 -2.92; Al -2.51 -4.36 -1.74; Al -0.46 -3.05 4.35; Al 2.43 3.02 3.67; Al -0.96 -5.43 0.38; Al 2.42 0.64 5.03; Al -3.18 1.85 4.40; Al -3.85 0.44 -4.24; Cu 2.49 4.04 -3.55; Cu -3.97 -0.62 4.37; Cu -1.74 0.38 -5.67; Cu -3.42 -4.96 0.38; Cu 0.30 4.24 4.32; Al -1.83 -0.73 5.81; Cu 2.50 0.37 -5.61; Al -3.15 -3.02 4.39; Al 3.12 5.27 -1.45; Al -1.87 -5.30 3.00; Al 0.38 4.00 -4.99; Cu 0.29 0.52 6.40; Al -2.51 -2.04 -5.65; Al 0.37 1.65 -6.29; Al 1.05 -1.91 6.42; Al -2.50 2.82 -5.67; Al 3.27 -2.06 -5.61; Cu -1.73 -5.71 -3.61; Al 3.26 2.80 -5.62; Al 0.39 -3.23 -6.30; Al 1.06 2.97 6.42; Al 4.17 5.50 2.23; Al -3.88 -4.44 -4.23; Cu -1.75 -4.48 -5.66; Al -1.82 1.81 7.08; Cu -3.95 0.55 6.46; Al 3.75 -1.88 6.45; Cu 0.30 -4.35 6.42; Al -0.96 -0.86 -7.75; Al 2.42 5.55 5.01; Al 1.72 -0.90 -7.69; Al -1.82 -3.08 7.09; Cu -3.93 -6.65 2.19; Al 3.77 3.00 6.45; Al -3.86 0.30 -7.06; Cu -3.96 -5.49 4.37; Cu 2.50 5.25 -5.62; Cu -1.75 1.60 -7.77; Al 2.41 0.45 7.85; Cu 2.49 1.59 -7.68; Al -1.83 -5.59 5.78; Al -3.87 -6.97 -2.91; Al -0.50 -0.78 8.49; Cu -1.73 -3.26 -7.72; Cu 0.29 1.71 8.51; Cu -3.95 -4.31 6.46; Cu 2.51 -3.30 -7.70; Al -0.96 3.99 -7.74; Al 1.70 3.98 -7.70; Cu 0.29 -3.16 8.51; Al -3.17 -0.72 8.54; Al 0.36 1.57 -9.11; Al -3.87 -4.57 -7.05; Al -0.52 4.09 8.47; Al -3.87 -2.05 -8.43; Cu -3.95 1.75 8.54; Al 2.41 -1.89 9.18; Al 0.41 -3.41 -9.12; Al 2.42 5.33 7.86; Cu -3.95 -3.14 8.55; Al 2.41 2.97 9.18; Al -2.53 0.26 -9.72; Al -1.82 1.53 9.86; Al 3.12 0.32 -9.68; Cu -1.77 -2.08 -9.95; Cu 2.52 -2.11 -9.87; Al 1.04 0.37 10.41; Al 0.32 -0.86 -10.46; Cu -1.88 2.83 -9.97; Cu 2.51 2.77 -9.86; Al -1.81 -3.24 9.89; Al -3.18 -5.59 8.55; Cu 0.35 -2.04 10.73; Al -2.39 -4.52 -9.66; Cu 0.35 2.80 10.77; Al 0.30 3.93 -10.65; Al 3.88 0.55 10.66; Al 3.22 5.11 -9.66; Cu -3.93 -1.90 10.67; Al -3.88 -6.89 -8.42; Cu 1.48 1.20 -11.48; Al 1.00 5.21 10.40; Al -1.86 -0.93 11.58; Al -0.95 1.44 -11.74; Al -3.95 1.80 -11.28; Al -3.84 -2.82 -11.21; Al -0.75 -3.44 -11.71; Al 2.42 -1.32 11.95; Cu 1.77 -3.77 -11.58; Al 3.82 5.39 10.56; Al 2.51 3.50 11.94; Al -1.77 -5.69 11.30; Cu -3.81 -5.51 -11.30; Cu -3.93 -6.81 10.68"}, "run_times": ["relaxations with the learned potential PET-MAD, which propose the guest's sites, 3 runs (96 to 138 atoms): 59 to 615 s each on 16 vCPUs (AMD EPYC, AMD EPYC 9755, Intel Xeon).", "r²SCAN relaxation, 29 runs (96 to 138 atoms): 84 to 1,072 s each on 8 vCPUs (AMD EPYC, Intel Xeon).", "r²SCAN single point, with a search for lower electronic states, in the DFT code, 2 runs (96 atoms): 326 to 375 s each on 8 vCPUs (AMD EPYC).", "PBEsol stresses of the perfect crystal, for its lattice, in the DFT code (6 atoms): 51 s on 16 vCPUs (AMD EPYC).", "PBEsol single point, with a search for lower electronic states, in the DFT code, 2 runs (96 atoms): 145 to 158 s each on 8 vCPUs (AMD EPYC, Intel Xeon).", "RPBE stresses of the perfect crystal, for its lattice, in the DFT code (6 atoms): 49 s on 16 vCPUs (AMD EPYC).", "RPBE single point, with a search for lower electronic states, in the DFT code, 2 runs (96 atoms): 138 to 387 s each on 8 vCPUs (AMD EPYC, Intel Xeon).", "r²SCAN single point, with a search for lower electronic states, in the DFT code, 3 runs (138 atoms): 32 to 53 s each on one H100.", "r²SCAN single point, with a search for lower electronic states, in the DFT code, 7 runs (138 atoms): 389 to 740 s each on 16 vCPUs (AMD EPYC, Intel Xeon).", "PBEsol single point, with a search for lower electronic states, in the DFT code (138 atoms): 218 s on 16 vCPUs (Intel Xeon).", "PBEsol single point, with a search for lower electronic states, in the DFT code, 3 runs (138 atoms): 16 to 26 s each on one H100.", "RPBE single point, with a search for lower electronic states, in the DFT code (138 atoms): 204 s on 16 vCPUs (AMD EPYC).", "RPBE single point, with a search for lower electronic states, in the DFT code, 3 runs (138 atoms): 16 to 24 s each on one H200.", "r²SCAN single point, with a search for lower electronic states, in the DFT code, 4 runs (138 atoms): 47 to 53 s each on one H200.", "r²SCAN relaxation, 4 runs (138 atoms): 13 to 24 s each on one H100.", "RPBE single point, with a search for lower electronic states, in the DFT code, 3 runs (138 atoms): 20 to 23 s each on one H100.", "PBEsol single point, with a search for lower electronic states, in the DFT code, 3 runs (138 atoms): 18 to 28 s each on one H200."]}